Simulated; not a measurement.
{"formula": "CdS", "space_group": "R3m", "property": "lattice thermal conductivity", "of": {"temperature_K": 600}, "method": {"name": "the phonons' Boltzmann equation with three-phonon, four-phonon and isotope scattering, and wave-like tunnelling between branches, on forces from r²SCAN+rVV10", "program": "The DFT code, phono3py 4.13 and FourPhonon 1.3, with our own scripts for the force constants", "known_error": "In our tests near 300 K, some in PBEsol, crystals that were too anharmonic for this method or had imaginary modes came out at 0.3 to 4 times the measured value."}, "notes": ["An element's sites are numbered in the order in which the structure lists them.", "Wavevectors q are in the reciprocal axes of the conventional cell.", "The remaining notes are on the crystal's structure and ground state.", "The gap in r²SCAN+rVV10 is typically 20 to 30% too narrow, by our tests."], "caution": "Some of these results are doubtful; see the notes after them.", "values": {"conductivity_W_per_m_K": null}, "structure": {"cell": {"a": 4.139, "c": 60.745}, "sites": [["Cd", "3a", 0, 0, 0], ["Cd", "3a", 0, 0, 0.1111], ["Cd", "3a", 0, 0, 0.2222], ["Cd", "3a", 0, 0, 0.3889], ["Cd", "3a", 0, 0, 0.6111], ["Cd", "3a", 0, 0, 0.8334], ["S", "3a", 0, 0, 0.0417], ["S", "3a", 0, 0, 0.1528], ["S", "3a", 0, 0, 0.2639], ["S", "3a", 0, 0, 0.4307], ["S", "3a", 0, 0, 0.6528], ["S", "3a", 0, 0, 0.8751]], "relaxed_in": "r²SCAN+rVV10", "starting_structure": "a calculated one from the Alexandria database"}, "ground_state": {"method": "r²SCAN+rVV10", "program": "dft", "energy_above_hull_meV_per_atom": 0, "magnetic_order": "none"}, "notes_on_the_results": {"notes": ["The conductivity isn't settled, since in displacements as large as thermal motion's at 600 K the cubic forces are 34.0% of the harmonic ones, and we trust force constants of the lattice at rest only up to 30%. Its phonons' widths are on average 2.7% of their frequencies. The fitted force constants give no imaginary phonon.", "The solution itself came to 3.29 W/(m K), as a mean over directions. That and the figures below may be far off, and count as no values. In our tests, crystals that were too anharmonic mostly came out at 0.4 to 0.9 times their measured conductivities, but CuI at 4 times. The force constants were fitted to the forces in 118 randomly displaced supercells, with Born charges found by perturbation theory with r²SCAN.", "By direction, the solution came to 3.19 W/(m K) in the plane of a and b, and 3.48 along c.", "The heat capacity is 1.62 MJ/(m³ K). In displacements as large as classical thermal motion's, the cubic forces are 34% of the harmonic ones. The strongest bonds set that figure, which says little of a loosely held atom. Over all the modes, most of which carry little heat, the phonons' widths are on average 2.7% of their frequencies, and would be 1.1% without four-phonon scattering. Four-phonon collisions make 48% of the scattering of those that carry the heat.", "Half of the heat is carried by phonons below 35 cm⁻¹, and nine tenths below 87, in a spectrum that reaches 301 and whose widest gap runs from 146 to 233. Half is carried by free paths of over 40 nm, in modes that hold 1.3% of the heat capacity. Half is carried by phonons that are faster than 1.8 km/s, and half by those that live longer than 20 ps. These medians follow whichever modes still carry the heat, so more scattering can raise them.", "By frequency, in steps of 20 cm⁻¹ from zero, the shares of the heat are 16, 38, 24, 11, 2, 3 and 3%, with 2% above 140. By branch, counted from the lowest at each wavevector, the first 6 carry 13, 16, 6, 11, 8 and 7%, and the other 30 together 40%.", "These are the 8 modes with the largest shares of the heat on this mesh of 675 wavevectors, each with its number of equivalent wavevectors, its frequency, speed and lifetime, and their joint share: branch 5 at q = (0, 0, 1), a wave that triples the cell, ×2, 26 cm⁻¹, 4.5 km/s, 89 ps, 4.7%; branch 4 at q = (1/15, 0, 0), ×6, 26 cm⁻¹, 4.0 km/s, 38 ps, 4.5%; branch 2 at q = (0, 1/15, 1), ×6, 17 cm⁻¹, 2.7 km/s, 55 ps, 2.6%; branch 2 at q = (1/15, 0, 0), ×6, 11 cm⁻¹, 1.7 km/s, 120 ps, 2.5%; branch 1 at q = (1/15, 0, 0), ×6, 11 cm⁻¹, 1.8 km/s, 98 ps, 2.3%; branch 6 at q = (0, 1/15, 1), ×6, 34 cm⁻¹, 3.8 km/s, 25 ps, 2.2%; branch 6 at q = (1/15, 0, 1), ×6, 33 cm⁻¹, 3.6 km/s, 25 ps, 2.0%; branch 2 at q = (1/15, 0, 1), ×6, 16 cm⁻¹, 2.3 km/s, 61 ps, 2.0%. The modes nearest Γ also stand for the longer waves that the mesh misses, so their shares, and those of the lowest frequencies, depend on the mesh. The four-phonon rates are sampled at random, so the lifetime and share of a mode that is scattered mostly that way can be far off.", "It would be 140% higher without four-phonon scattering, 1% higher with one isotope of each element, and 1% lower by relaxation times, which treat every collision as resisting the flow. The rise without four-phonon scattering is more than those collisions' share suggests, partly since it rests on modes with little other scattering, which are sampled coarsely. Tunnelling between modes gives 6% of it, or 0.19 W/(m K), which is left out of the shares of the heat above. Our own correction for the longest sound waves, which phono3py's mesh samples poorly, gives 11% of the conductivity. In grains of 100 nm, whose walls scatter every phonon, it is 2.24 W/(m K), or 68% as much. That includes 0.19 W/(m K) of tunnelling, which was calculated again with the walls' scattering added to the modes' widths. Of the heat in those grains, tunnelling aside, half is carried below 48 cm⁻¹ and nine tenths below 110, and the lowest three branches carry 28%. With tunnelling, the conductivity within such a grain is 2.31 W/(m K) along a, 2.31 along b and 2.11 along c. Tunnelling isn't calculated again for the mean values without four-phonon scattering and with one isotope of each element, but is held at 0.19 W/(m K).", "By the fitted force constants, the lowest optical mode at Γ is 25 cm⁻¹, moving the atoms mostly perpendicular to c, with 80% of its kinetic energy on Cd (24% on Cd6 and 23% on Cd1) and 20% on S; and the lowest mode of the waves that double the cell, at q = (0, 0, 3/2), is 13 cm⁻¹, moving the atoms mostly perpendicular to c, with 78% of its kinetic energy on Cd (25% on Cd6 and 23% on Cd2) and 22% on S. Under 40 cm⁻¹ the fit can be off by tens of cm⁻¹, and can hide a weak instability. A mode can be low because its atoms are heavy, so these shares needn't show which atom is held most loosely.", "A separate calculation of its harmonic spectrum, by frozen waves, found no imaginary mode at its own wavevectors."]}, "run_times": {"this_property": ["Drawing of randomly displaced supercells: 1 s on 4 vCPUs (Intel Xeon).", "r²SCAN+rVV10 single point, 122 runs: from 8 s (36 atoms, 8 k-points) to 55 s (60 atoms, 24 k-points) on 16 vCPUs (AMD EPYC), summing to 29 min.", "r²SCAN DFPT permittivity and Born charges with their ground state (12 atoms, 49 k-points, 392-point k-mesh for the density and further k-points of its own for the field's response): 61 s on 16 vCPUs (AMD EPYC).", "phono3py and FourPhonon, phonon Boltzmann transport with three-phonon scattering and randomly sampled four-phonon processes, after a fit of force constants to given forces (12 atoms, 675 three-phonon q-points): 3.5 min on 16 vCPUs (AMD EPYC).", "Together these used 8.8 vCPU-hours."]}}